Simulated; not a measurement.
{"formula": "Hf(HPO4)2·H2O", "space_group": "P2_1/c", "property": "Bader charges", "method": {"name": "r²SCAN+rVV10, with Bader's analysis of the density", "program": "our DFT code", "known_error": "In our tests on over 100 crystals, our DFT code's and VASP's mean charges of an element differed by 0.01 e in the median, and by about 0.3 e at most, in perchlorates, where our DFT code's match a calculation with all the electrons."}, "notes": ["Sites are numbered by element in the order of the structure's list, and are given only where an element's atoms differ by 0.05 e or more.", "A Bader charge is not an oxidation state: in a salt it's usually smaller, and in an alloy it also counts how the atoms share the space.", "Our own script averages the atoms' charges, and gives any maximum of the density on a bond between two like atoms of a non-metal or metalloid to those atoms.", "The values leave out spin–orbit coupling.", "The remaining notes are on the crystal's structure and ground state.", "The gap in r²SCAN+rVV10 is typically 20 to 30% too narrow, by our tests."], "values": {"mean_charges_e": {"Hf": 2.86, "H": 0.64, "P": 3.91, "O": -1.47}, "charges_of_unlike_sites_e": {"H1": 0.66, "H2": 0.63, "H3": 0.61, "H4": 0.67, "O1": -1.52, "O2": -1.44, "O3": -1.52, "O4": -1.52, "O5": -1.2, "O6": -1.52, "O7": -1.53, "O8": -1.53, "O9": -1.46}, "mean_basin_volumes_Å3": {"Hf": 9.8, "H": 1.9, "P": 2.7, "O": 16.3}}, "structure": {"cell": {"a": 8.872, "b": 5.125, "c": 16.065, "beta": 111.76}, "sites": [["Hf", "4e", 0.2412, 0.2498, 0.4892], ["H", "4e", 0.16, 0.1012, 0.2437], ["H", "4e", 0.2073, 0.6189, 0.2508], ["H", "4e", 0.3251, 0.77, 0.3305], ["H", "4e", 0.4286, 0.7416, 0.7302], ["P", "4e", -0.0057, 0.7502, 0.3845], ["P", "4e", 0.4779, 0.757, 0.6074], ["O", "4e", 0.0476, 0.0296, 0.9112], ["O", "4e", 0.0933, 0.2416, 0.7207], ["O", "4e", 0.1243, 0.1554, 0.5737], ["O", "4e", 0.138, 0.5642, 0.9068], ["O", "4e", 0.2719, 0.722, 0.7658], ["O", "4e", 0.3336, 0.5785, 0.5622], ["O", "4e", 0.3704, 0.1668, 0.908], ["O", "4e", 0.437, 0.0377, 0.5737], ["O", "4e", 0.4769, 0.2459, 0.7893]], "relaxed_in": "r²SCAN+rVV10", "starting_structure": "a calculated one from the Materials Project"}, "ground_state": {"method": "r²SCAN+rVV10", "program": "our DFT code", "energy_above_hull_meV_per_atom": 0, "magnetic_order": "none"}, "run_times": {"this_property": ["Our DFT code, r²SCAN+rVV10 single point with Bader charges (64 atoms, 60 k-points): 54 s on 16 vCPUs (AMD EPYC)."]}}